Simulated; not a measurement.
{"formula": "Y3Pd2AgIn3", "space_group": "P-62m", "property": "orbital make-up of the electronic states", "method": {"name": "r²SCAN, with Löwdin's projections of the states", "program": "our DFT code", "known_error": "In our tests on 61 crystals, our DFT code and VASP agreed within 0.05 eV on a centre and 1 point on a share nine times in ten, but another choice of orbitals often changes a share by 10 to 60% of itself, and typically moves a centre by 0.1 eV, or by 0.3 for an early metal's d and 0.7 for a metal's p."}, "notes": ["Our DFT code projects the states on free atoms' orbitals, made orthogonal by Löwdin's method, and our own script averages over energy, so counts and shares are approximate.", "A shell's centre is the mean energy of the middle 80% of its filled states, over all its element's atoms, and its marks are the means around their 10% and 90% points. Its count includes its share of the bonds, so a formally empty shell has one too.", "Energies are from the Fermi level, and states are counted down to −12 eV, or −17 for Y 4d, In 5s and In 5p. A shell may have gaps between its marks, so its centre is a mean and needn't be a level. Weight in a distant band can pull a mark far out, and the centre too.", "Densities of states are of both spins, and are converged to about 5%, except beside narrow peaks and in dips. Those at the Fermi level are averaged over about 0.1 eV, so beside a steep edge they take in its tail.", "The rest of the states lies in shells that aren't named, such as most elements' outer s, or in no orbital, as between the atoms. Most metals' empty p shells aren't projected on, so their neighbours' counts and shares take in part of that weight.", "The d shell of Y is wide enough to take in part of the neighbours' states, so its weight in the filled states and at the Fermi level can be too high.", "These states are calculated without spin–orbit coupling, which would split In 5p."], "values": {"filled_shells": {"Y 4d": {"electrons_per_atom": 2.0, "centre_eV": -2.17, "lower_mark_eV": -5.4, "upper_mark_eV": -0.2}, "Pd 4d": {"electrons_per_atom": 9.3, "centre_eV": -3.28, "lower_mark_eV": -3.9, "upper_mark_eV": -2.4}, "Ag 4d": {"electrons_per_atom": 9.7, "centre_eV": -5.49, "lower_mark_eV": -6.3, "upper_mark_eV": -4.7}, "In 5s": {"electrons_per_atom": 1.2, "centre_eV": -5.8, "lower_mark_eV": -7.6, "upper_mark_eV": -2.0}, "In 5p": {"electrons_per_atom": 2.4, "centre_eV": -2.29, "lower_mark_eV": -5.5, "upper_mark_eV": -0.3}}, "states_at_the_fermi_level_per_eV_per_atom": 0.51, "mean_states_per_eV_per_atom_in_ranges_from_the_fermi_level": {"−1.5 to 0 eV": 0.54, "−0.3 to 0 eV": 0.64, "0 to 0.3 eV": 0.42, "0 to 1.5 eV": 0.43}, "shares_at_the_fermi_level_percent": {"Y 4d": 49, "In 5p": 30, "Pd 4d": 5, "In 5s": 2, "Ag 4d": 1, "the rest": 12}, "states_at_the_fermi_level_per_eV_per_atom_of_its_element": {"Y 4d": 0.76, "Pd 4d": 0.12, "Ag 4d": 0.042, "In 5s": 0.028, "In 5p": 0.46}}, "structure": {"cell": {"a": 7.822, "c": 3.765}, "sites": [["Y", "3f", 0.4078, 0, 0], ["Pd", "2d", "1/3", "2/3", 0.5], ["Ag", "1a", 0, 0, 0], ["In", "3g", 0.7312, 0, 0.5]], "relaxed_in": "r²SCAN", "starting_structure": "a calculated one from the Open Quantum Materials Database"}, "ground_state": {"method": "r²SCAN", "program": "our DFT code", "energy_above_hull_meV_per_atom": 0, "magnetic_order": "none"}, "notes_on_the_results": {"notes": ["Within 1.5 eV of the Fermi level the density of states, per eV and atom and averaged over about 0.1 eV, is highest (0.70) at the upper end of that range. Within 1.5 eV of the Fermi level it is lowest (0.25) at +0.65 eV."]}, "run_times": {"this_property": ["Our DFT code, r²SCAN single point with density of states (9 atoms, 360 k-points, 1,800-point k-mesh for the density of states): 22 s on 16 vCPUs (AMD EPYC)."]}}